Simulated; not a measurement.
{"formula": "Sc3SnO", "space_group": "Pm-3m", "property": "shifts of the vibrations at Γ with pressure", "method": {"name": "harmonic modes at Γ, from force constants by perturbation theory in r²SCAN, in cells with 2% less and more volume, with the shape and atoms relaxed", "program": "The DFT code, with our own scripts for the modes and their slopes", "known_error": "In our only test on a metal, Sb, the slope was nearly twice the measured one, while in 14 insulators without moments, half of 62 measured slopes, all under 10 cm⁻¹ per GPa, were met within 0.4."}, "notes": ["A Grüneisen parameter is −d ln ν/d ln V, and a slope is that times the frequency over the bulk modulus, both at zero pressure and 0 K.", "In our tests, two codes' Grüneisen parameters differed by up to 0.15 for lines above 170 cm⁻¹, and mostly by up to 0.4 for those from 90 to 150, and none under 90 was compared. For a line near 90 cm⁻¹ that pressure softens fast, they were −5.9 and −4.4.", "In our tests on 20 non-magnetic metals in r²SCAN, 1.5 times the k-points along each axis changed the highest line's Grüneisen parameter by 3% or less in 18, and by 10 and 14% in the other two.", "The k-points can move a metal's low modes far: in our tests a denser mesh raised one by half in one metal, and made a large imaginary one real in another.", "The values leave out spin–orbit coupling."], "caution": "Some of these results are doubtful; see the notes after them.", "values": {"highest_mode_slope_cm-1_per_GPa": 9.8, "highest_mode_gruneisen_parameter": 2.42, "least_gruneisen_parameter_of_modes_from_50_cm-1": 0.73, "modes": [{"frequency_cm-1": 147, "symmetry": "T1u", "allowed_in": "infrared", "gruneisen_parameter": 2.6, "slope_cm-1_per_GPa": 3.5, "kinetic_energy_and_motion": "Sn 51%, Sc 49%"}, {"frequency_cm-1": 198, "symmetry": "T1u", "allowed_in": "infrared", "gruneisen_parameter": 0.73, "slope_cm-1_per_GPa": 1.3, "kinetic_energy_and_motion": "Sc 71%, O 25%"}, {"frequency_cm-1": 227, "symmetry": "T2u", "allowed_in": "neither Raman nor infrared", "gruneisen_parameter": 1.26, "slope_cm-1_per_GPa": 2.6, "kinetic_energy_and_motion": "Sc 100%"}, {"frequency_cm-1": 436, "symmetry": "T1u", "allowed_in": "infrared", "gruneisen_parameter": 2.42, "slope_cm-1_per_GPa": 9.8, "kinetic_energy_and_motion": "O 69%, Sc 31%; stretches Sc–O"}], "bulk_modulus_GPa": 108}, "structure": {"cell": {"a": 4.432}, "sites": [["Sc", "3c", 0, 0.5, 0.5], ["Sn", "1a", 0, 0, 0], ["O", "1b", 0.5, 0.5, 0.5]], "relaxed_in": "r²SCAN", "starting_structure": "a calculated one from the Alexandria database"}, "ground_state": {"method": "r²SCAN", "program": "dft", "energy_above_hull_meV_per_atom": 79, "magnetic_order": "none"}, "notes_on_the_results": {"notes": ["If it's really a metal, free electrons largely hide the infrared lines.", "Its harmonic spectrum, by frozen waves, has a mode of 95i cm⁻¹ at M, so the crystal may distort at 0 K, and all of this is for the undistorted structure."]}, "run_times": {"this_property": ["r²SCAN relaxation in a fixed cell, 3 runs (5 atoms, 11×11×11 k-mesh, 1 step): 7 to 9 s each on 4 vCPUs (Intel Xeon), summing to 25 s.", "r²SCAN DFPT Γ-point phonons with their ground state, 3 runs (5 atoms, 11×11×11 k-mesh): 69 s to 3.6 min each on 16 vCPUs, summing to 7.4 min.", "Together these used 2.0 vCPU-hours."]}}